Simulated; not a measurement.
{"formula": "K3Tl2AgI6", "space_group": "C2/m", "property": "electric field gradients and quadrupole couplings", "method": {"name": "r²SCAN+rVV10", "program": "dft", "known_error": "In our tests on 74 crystals, 83 quadrupole couplings of various elements lay typically 10% from the measured ones, and within 25% four times in five, though small ones can be far off."}, "notes": ["The gradients are for atoms at rest. Vzz is the tensor's principal value of largest size. A coupling is the size of eQVzz/h, for the isotope's tabulated quadrupole moment Q (Stone, IAEA, INDC(NDS)-0833, 2021). A site's number counts its element's sites in the structure's order.", "Spin–orbit coupling is left out, which can move the gradients at and beside Tl and I. In our tests it moved some heavy elements' by next to nothing, and Bi's in Bi₂Se₃ by over half.", "We haven't compared a gradient at Tl with measurement, so the known error doesn't cover it.", "The remaining notes are on the crystal's structure and ground state.", "r²SCAN+rVV10 puts Cu's and Ag's filled d levels too high, so such a compound's gap is typically 1 to 2 eV too narrow, and can close.", "With spin–orbit coupling a gap in r²SCAN+rVV10 is usually too narrow, so it needn't be nearer the real one than the gap without."], "caution": "Some of these results are doubtful; see the notes after them.", "values": {"sites": {"K1": {"Vzz_1e21_V_per_m2": 1.18, "asymmetry": 0.87, "isotope": "39K", "quadrupole_coupling_size_MHz": 1.72, "highest_NQR_line_MHz": 0.96}, "K2": {"Vzz_1e21_V_per_m2": -0.58, "asymmetry": 0.46, "isotope": "39K", "quadrupole_coupling_size_MHz": 0.841, "highest_NQR_line_MHz": 0.435}, "Tl": {"Vzz_1e21_V_per_m2": 2.69, "asymmetry": 0.17}, "Ag": {"Vzz_1e21_V_per_m2": -0.186, "asymmetry": 0.49}, "I1": {"Vzz_1e21_V_per_m2": 6.48, "asymmetry": 0.32, "Vzz_axis": "towards a neighbouring Ag", "isotope": "127I", "quadrupole_coupling_size_MHz": 108, "highest_NQR_line_MHz": 31.7}, "I2": {"Vzz_1e21_V_per_m2": 6.53, "asymmetry": 0.27, "Vzz_axis": "towards a neighbouring Ag", "isotope": "127I", "quadrupole_coupling_size_MHz": 109, "highest_NQR_line_MHz": 32.2}}}, "structure": {"cell": {"a": 8.438, "b": 14.569, "c": 8.278, "beta": 109.93}, "sites": [["K", "2a", 0, 0, 0], ["K", "4g", 0, 0.3232, 0], ["Tl", "4h", 0, 0.1629, 0.5], ["Ag", "2d", 0, 0.5, 0.5], ["I", "4i", 0.2769, 0, 0.7386], ["I", "8j", 0.2296, 0.3465, 0.7324]], "relaxed_in": "r²SCAN+rVV10", "starting_structure": "a calculated one from the Alexandria database"}, "ground_state": {"method": "r²SCAN+rVV10", "program": "dft", "energy_above_hull_meV_per_atom": 51, "magnetic_order": "none"}, "notes_on_the_results": {"notes": ["By Löwdin's projections, I1's p orbital along the axis of Vzz holds 1.85 electrons, and the two across it 1.83 each on average; I2's p orbital along the axis of Vzz holds 1.86 electrons, and the two across it 1.84 each on average. These counts move charge from anions to cations, so they compare only between sites with like neighbours, and to about 0.03 electron. In our tests an imbalance of under 0.2 electron followed the gradient poorly.", "Where the asymmetry is near 1, Vzz's sign and axis say little."]}, "run_times": {"this_property": ["r²SCAN+rVV10 single point with electric field gradients (12 atoms, 100 k-points): 21 s on 16 vCPUs (Intel Xeon).", "r²SCAN+rVV10 single point (12 atoms, 100 k-points): 37 s on 16 vCPUs (Intel Xeon).", "Together these used 15 vCPU-minutes."]}}